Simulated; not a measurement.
{"formula": "Zr3Hg", "space_group": "Pm-3n", "property": "orbital make-up of the electronic states", "method": {"name": "r²SCAN, with Löwdin's projections of the states", "program": "our DFT code", "known_error": "In our tests on 61 crystals, our DFT code and VASP agreed within 0.05 eV on a centre and 1 point on a share nine times in ten, but another choice of orbitals often changes a share by 10 to 60% of itself, and typically moves a centre by 0.1 eV, or by 0.3 for an early metal's d and 0.7 for a metal's p."}, "notes": ["Our DFT code projects the states on free atoms' orbitals, made orthogonal by Löwdin's method, and our own script averages over energy, so counts and shares are approximate.", "A shell's centre is the mean energy of the middle 80% of its filled states, over all its element's atoms, and its marks are the means around their 10% and 90% points. Its count includes its share of the bonds, so a formally empty shell has one too.", "Energies are from the Fermi level, and states are counted down to −17 eV. A shell may have gaps between its marks, so its centre is a mean and needn't be a level. Weight in a distant band can pull a mark far out, and the centre too.", "Densities of states are of both spins, and are converged to about 5%, except beside narrow peaks and in dips. Those at the Fermi level are averaged over about 0.1 eV, so beside a steep edge they take in its tail.", "The rest of the states lies in shells that aren't named, such as most elements' outer s, or in no orbital, as between the atoms. Most metals' empty p shells aren't projected on, so their neighbours' counts and shares take in part of that weight.", "These states are calculated without spin–orbit coupling, which would split Hg 5d."], "caution": "The crystal's structure or ground state is in some doubt; see the notes after the results.", "values": {"filled_shells": {"Zr 4d": {"electrons_per_atom": 3.2, "centre_eV": -1.23, "lower_mark_eV": -3.9, "upper_mark_eV": -0.3}, "Hg 5d": {"electrons_per_atom": 9.8, "centre_eV": -7.65, "lower_mark_eV": -7.7, "upper_mark_eV": -7.6}}, "states_at_the_fermi_level_per_eV_per_atom": 0.73, "mean_states_per_eV_per_atom_in_ranges_from_the_fermi_level": {"−1.5 to 0 eV": 1.25, "−0.3 to 0 eV": 1.02, "0 to 0.3 eV": 0.4, "0 to 1.5 eV": 0.97}, "shares_at_the_fermi_level_percent": {"Zr 4d": 87, "Hg 5d": 2, "the rest": 11}, "states_at_the_fermi_level_per_eV_per_atom_of_its_element": {"Zr 4d": 0.85, "Hg 5d": 0.051}}, "structure": {"cell": {"a": 5.584}, "sites": [["Zr", "6c", 0.25, 0, 0.5], ["Hg", "2a", 0, 0, 0]], "relaxed_in": "r²SCAN", "starting_structure": "a measured one from the Crystallography Open Database"}, "ground_state": {"method": "r²SCAN", "program": "our DFT code", "energy_above_hull_meV_per_atom": 0, "magnetic_order": "none"}, "notes_on_the_results": {"notes": ["Within 1.5 eV of the Fermi level the density of states, per eV and atom and averaged over about 0.1 eV, is highest (2.01) at +0.75 eV. It stays above half of that from +0.53 to +1.23 eV. Within 1.5 eV of the Fermi level it is lowest (0.27) at +0.25 eV.", "The remaining notes are on the crystal's structure and ground state.", "Only estimates put some other structures of this formula higher, so one may still be lower. They rest partly on a stored DFT result in VASP's r²SCAN+D4, shifted by a fit to the scale of our DFT code's r²SCAN, and partly on a structure that a learned potential relaxed, and DFT didn't."]}, "run_times": {"this_property": ["Our DFT code, r²SCAN single point with density of states (8 atoms, 7×7×7 k-mesh, 12×12×12 k-mesh for the density of states): 23 s on 4 vCPUs (AMD EPYC)."]}}